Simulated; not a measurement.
{"formula": "Sc3Mg2In", "space_group": "P4/mmm", "property": "relaxed structure and formation energy", "method": {"name": "r²SCAN", "program": "dft", "known_error": "On alloys and other crystals with few anions or none in our tests, it missed measured formation enthalpies by 0.05 eV per atom and volumes by 1.5% on average. Its competing phases and elements may have used any of our builds. Put on one zero, their energies agreed within 0.13 meV per atom in nine of ten, but about one magnetic run in fifty ended in another state."}, "notes": ["A learned potential took the relaxation's first steps, and DFT finished it. No distortion of lower symmetry was looked for, except any that an order of spins or orbitals brings, so the crystal may be unstable against one.", "The hull is built from a list of measured and predicted phases of these elements, in the same method. Most of those were relaxed by a learned potential and then loosely by DFT, which in a few left the potential's cell as it was.", "In our tests the cohesive energies of 22 transition metals missed by 0.4 eV per atom on average, and a compound carries its elements' errors in proportion.", "The states at the Fermi level are averaged over about 0.1 eV.", "A label such as Sc1 counts that element's sites, in the structure's order.", "The formation energy is relative to hcp Sc (ferromagnetic in r²SCAN, unlike the real metal; the moments lower that metal by about 40 meV per Sc atom), hcp Mg and tetragonal In."], "caution": "Some of these results are doubtful; see the notes after them.", "values": {"formation_energy_eV_per_atom": -0.226, "energy_above_hull_meV_per_atom": 32, "cohesive_energy_eV_per_atom": 3.21, "band_gap_eV": 0.0, "states_at_fermi_level_per_eV_per_atom": 0.82, "unenhanced_sommerfeld_coefficient_mJ_per_K2_per_mol_of_atoms": 1.94, "density_g_per_cm3": 3.61, "volume_Å3_per_atom": 22.85, "magnetic_order": "antiferromagnetic", "kind_of_order_is_decided_in_this_method": false, "net_moment_μB_per_formula_unit": 0.0, "dimensions_of_bonding": 3, "is_polar": false, "nearest_neighbours_Å": {"Sc–In": 3.09, "Sc–Mg": 3.1}, "neighbours": {"Sc1": "8 Mg at 3.10 Å and 6 Sc (2 at 3.52 and 4 at 3.62 Å)", "Sc2": "4 In at 3.09 Å, 4 Mg at 3.11 Å and 6 Sc (1 at 3.46, 1 at 3.52 and 4 at 3.62 Å)", "Mg": "8 Sc (4 at 3.10 and 4 at 3.11 Å), 5 Mg (1 at 3.49 and 4 at 3.62 Å) and 1 In at 3.50 Å", "In": "8 Sc at 3.09 Å, 2 Mg at 3.50 Å and 4 In at 3.62 Å"}, "lowest_mixture_of_other_formulas": [{"formula": "ScMg3", "space_group": "P6_3/mmc", "share_of_atoms": 0.444, "formation_energy_eV_per_atom": -0.033, "structure_is_from": "the Materials Project"}, {"formula": "Sc2In", "space_group": "P6_3/mmc", "share_of_atoms": 0.333, "formation_energy_eV_per_atom": -0.477, "structure_is_from": "the Materials Project"}, {"formula": "Sc3In", "space_group": "P6_3/mmc", "share_of_atoms": 0.222, "formation_energy_eV_per_atom": -0.382, "structure_is_from": "the Materials Project"}], "energy_above_that_mixture_meV_per_atom": 32}, "structure": {"cell": {"a": 3.616, "c": 10.489}, "sites": [["Sc", "1a", 0, 0, 0], ["Sc", "2g", 0, 0, 0.3353], ["Mg", "2h", 0.5, 0.5, 0.1664], ["In", "1d", 0.5, 0.5, 0.5]], "relaxed_in": "r²SCAN", "before_relaxation": {"source": "a calculated one from the Alexandria database", "space_group": "P4/mmm", "cell": {"a": 3.606, "c": 10.547}, "sites": [["Sc", "1a", 0, 0, 0], ["Sc", "2g", 0, 0, 0.3331], ["Mg", "2h", 0.5, 0.5, 0.1653], ["In", "1d", 0.5, 0.5, 0.5]]}}, "notes_on_the_results": {"notes": ["Another structure of this formula, one built by analogy with a form of Sc₃Cd₂In, in space group P-3m1, lies 26 meV per atom below the crystal. That structure has a formation energy of −0.252 eV per atom and 22.7 Å³ per atom, and is listed with 6 atoms in its primitive cell. On its own mesh of k-points, that structure's gap is zero in r²SCAN.", "The relaxed crystal is itself among the listed phases, one from Alexandria.", "The magnetic order is undecided, since the lowest states are too close to rank with confidence. DFT often gives a metal weak moments that the real one lacks, so this one's may not be real.", "In its magnetic order, a distortion strains the crystal by up to 1.2%, which is averaged out in the structure that is given."]}, "run_times": {"relaxation_and_ground_state": ["The learned potential PET-MAD, first guess at the structure, which DFT may not use (6 atoms): 16 s on 4 vCPUs (AMD EPYC).", "r²SCAN single point, 18 runs: from 8 s (6 atoms, 256 k-points, light settings) to 44 s (6 atoms, 600 k-points, spin-polarised) on 4 vCPUs (Intel Xeon), summing to 7.7 min.", "r²SCAN single point (12 atoms, 300 k-points, spin-polarised): 22 s on 16 vCPUs (Intel Xeon).", "r²SCAN relaxation, 3 runs: from 7 s (6 atoms, 300 k-points, spin-polarised, 4 steps) to 36 s (12 atoms, 300 k-points, spin-polarised, 5 steps) on 16 vCPUs, summing to 57 s.", "r²SCAN single point with band energies (12 atoms, 300 k-points, bands at 174 k-points, spin-polarised): 60 s on 16 vCPUs (Intel Xeon).", "Together these used 69 vCPU-minutes."]}}